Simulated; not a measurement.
{"formula": "Ag4Te3", "space_group": "Fd-3m", "property": "plasma frequency and Fermi velocity", "method": {"name": "r²SCAN+rVV10", "program": "The DFT code and BoltzTraP2 26.3.1", "known_error": "In our tests on 28 metals, its plasma frequencies missed the measured ones by 13% in the median and were mostly too high, most of all in the magnets Fe and FeSn, at 1.7 and 2.6 times the measured."}, "notes": ["BoltzTraP2 interpolated the bands from 145 irreducible k-points. The sums over the Fermi surface are at 300 K, without spin–orbit coupling. The plasma frequency is Drude's, unscreened. All electrons are taken to have one mean free path λ, which isn't calculated. Correlations that make electrons heavier are left out."], "values": {"plasma_frequency_eV": 1.93, "rms_fermi_velocity_1e5_m_per_s": 4.69, "resistivity_times_mean_free_path_1e-16_ohm_m2": 67.9}, "structure": {"origin_choice": 2, "cell": {"a": 11.627}, "sites": [["Ag", "32e", 0.2579, 0.2579, 0.2579], ["Te", "8a", 0.125, 0.125, 0.125], ["Te", "16d", 0.5, 0.5, 0.5]], "relaxed_in": "r²SCAN+rVV10", "starting_structure": "a calculated one from the Alexandria database"}, "ground_state": {"method": "r²SCAN+rVV10", "program": "dft", "energy_above_hull_meV_per_atom": 133, "magnetic_order": "none"}, "notes_on_the_results": {"notes": ["On their own k-mesh, these sums have 0.18 states per eV and atom at the Fermi level."]}, "run_times": {"this_property": ["r²SCAN+rVV10 single point with band energies (14 atoms, 5×5×5 k-mesh, bands at 16 k-points): 16 s on 4 vCPUs (Intel Xeon).", "r²SCAN+rVV10 single point with band energies, 6 runs (14 atoms, 5×5×5 k-mesh): from 11 s (bands at 29 k-points) to 74 s (bands at 320 k-points) on 16 vCPUs (Intel Xeon), summing to 4.5 min.", "BoltzTraP2, band interpolation and Boltzmann transport, 4 runs (14 atoms, 6 bands): from 4 s (16 irreducible k-points) to 4 s (145 irreducible k-points) on 4 vCPUs (AMD EPYC), summing to 16 s.", "Together these used 73 vCPU-minutes."]}}